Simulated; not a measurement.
{"material": "amorphous P₀.₉Hf₀.₁O₂.₄₅ on Ge", "family": "amorphous insulators on silicon, germanium and other cubic channels", "design": {"channel": "Ge", "host": "P", "guest": "Hf", "share": 0.1, "nitrogen": 0}, "what": "one periodic stack of amorphous P₀.₉Hf₀.₁O₂.₄₅ and Ge(001), with two interfaces", "formula": "Hf4Ge88O114P36", "method": "A stack is periodic, with two abrupt interfaces on Ge(001), and has no native oxide, interlayer, hydrogen or fixed charge. The insulator has just enough extra anions to take the electrons of the faces' cut bonds. The insulator was melted and quenched between the faces by the learned potential PET-MAD, with every mass set to 25 u, under restraints that keep the channel whole, its back bonds free of anions, the anions apart and the film unpolarised. Then r²SCAN relaxed it for up to about eight steps at one k-point, with the channel's inner planes held, and lined up the two sides by the potentials at their atoms. The insulator's edges are medians over 6 cells of the glass alone, which PET-MAD quenched and r²SCAN relaxed. They are from PBE0 with 1/ε∞ of exact exchange, in one snapshot of PET-MAD's zero-point and 300 K vibrations. The channel's edges are HSE06's at r²SCAN's lattice, with the valence edge raised as spin–orbit coupling raises r²SCAN's. The code is our DFT code, but for the channel's lattice and spin–orbit shift and the glass's ε∞, which are VASP's.", "check_against_measurements": {"summary": "This method failed its check, against internal photoemission from one group on 12 channels and photoemission from seven groups on silicon. Between channels, a change in the insulator's conduction edge over the channel's valence edge was 0.68 eV off (root mean square), where 0.5 was allowed and predicting no change gives 0.70. A change of insulator was 0.69 eV off for electrons, against 0.64, and 0.87 for holes, against 0.92. Without silica, both were about twice as far off as predicting no change. Against internal photoemission, the conduction edges of insulators other than silica lay 0.5 eV too low on silicon, on average, and 0.5 eV too high on germanium. Barriers for holes were 0.7 eV too high on average, and Al₂O₃'s and HfO₂'s on silicon 0.9 to 2.3 eV too high. Nine of the alloy channels weren't compared, SiGe among them. The channel's gap, which the barrier for electrons subtracts, is unchecked, as are the density, the permittivity and the bonds.", "properties": {}}, "caveats": ["The potential feels no long-range field, and it sets where the ions near the interface end up, and so the interface's dipole. Melting eight pairs again in r²SCAN moved their mean barriers by up to 0.7 eV, and the standard errors leave that out.", "A stack has a gap if r²SCAN gives it over 0.3 eV at its one k-point. The others are averaged in, and the mean is unsound if they are the majority.", "By our own rule, a cell is partly crystallised if its cations' strongest Bragg peak is over half a perfect crystal's. Glassy ones have 0.15 to 0.4 of it, and some lie between.", "The hybrid's gaps of these glasses can miss those of real films by about 2 eV either way. Silica's is 9.9 eV against a measured 8.9 (Afanas'ev and Stesmans, 2000)."], "this_stack": {"electron_barrier_ev": null, "hole_barrier_ev": null, "r2scan_gap_at_one_k_point_ev": 0.211}, "mean_of_all_stacks": {"electron_barrier_ev": null, "hole_barrier_ev": null, "percent_with_a_gap": 20.0}, "partly_crystallised": false, "strongest_bragg_peak_of_the_cations": 0.231, "mean_atom_of_the_channel_faces": {"bonds_to_insulator_anions": 2.125, "bonds_to_insulator_cations": 0.0, "bonds_along_the_face": 0.0, "share_with_under_four_bonds": 0.0}, "largest_force_left_ev_angstrom": 0.495, "quench_ps": 13.8, "structure_from_learned_potential": {"lattice_angstrom": [[11.361, 0.0, 0.0], [0.0, 11.361, 0.0], [0.0, 0.0, 39.943]], "sites_fractional": [["Ge", 0.0428, 0.0526, 0.3658], ["Ge", 0.2408, 0.2508, 0.3625], ["Ge", 0.9803, 0.4934, 0.3555], ["Ge", 0.2777, 0.7843, 0.3545], ["Ge", 0.4625, 0.0066, 0.3526], ["Ge", 0.7759, 0.2766, 0.361], ["Ge", 0.4772, 0.505, 0.3503], ["Ge", 0.7499, 0.7762, 0.3582], ["Ge", 0.1352, 0.3861, 0.3221], ["Ge", 0.3565, 0.1411, 0.3159], ["Ge", 0.1167, 0.8885, 0.3232], ["Ge", 0.3737, 0.6445, 0.3155], ["Ge", 0.6183, 0.3677, 0.3223], ["Ge", 0.8873, 0.1236, 0.324], ["Ge", 0.619, 0.8944, 0.3221], ["Ge", 0.8671, 0.6365, 0.322], ["Ge", 0.0059, 0.2548, 0.2865], ["Ge", 0.2453, 0.9969, 0.2839], ["Ge", 0.0023, 0.7532, 0.2865], ["Ge", 0.2536, 0.5062, 0.2842], ["Ge", 0.5009, 0.2482, 0.2839], ["Ge", 0.7563, 0.0052, 0.2865], ["Ge", 0.5102, 0.7606, 0.2836], ["Ge", 0.7456, 0.5007, 0.2867], ["Ge", 0.125, 0.125, 0.2489], ["Ge", 0.375, 0.375, 0.2489], ["Ge", 0.125, 0.625, 0.2489], ["Ge", 0.375, 0.875, 0.2489], ["Ge", 0.625, 0.125, 0.2489], ["Ge", 0.875, 0.375, 0.2489], ["Ge", 0.625, 0.625, 0.2489], ["Ge", 0.875, 0.875, 0.2489], ["Ge", 0.0, 0.0, 0.2133], ["Ge", 0.25, 0.25, 0.2133], ["Ge", 0.0, 0.5, 0.2133], ["Ge", 0.25, 0.75, 0.2133], ["Ge", 0.5, 0.0, 0.2133], ["Ge", 0.75, 0.25, 0.2133], ["Ge", 0.5, 0.5, 0.2133], ["Ge", 0.75, 0.75, 0.2133], ["Ge", 0.125, 0.375, 0.1778], ["Ge", 0.375, 0.125, 0.1778], ["Ge", 0.125, 0.875, 0.1778], ["Ge", 0.375, 0.625, 0.1778], ["Ge", 0.625, 0.375, 0.1778], ["Ge", 0.875, 0.125, 0.1778], ["Ge", 0.625, 0.875, 0.1778], ["Ge", 0.875, 0.625, 0.1778], ["Ge", 0.0, 0.25, 0.1422], ["Ge", 0.25, 0.0, 0.1422], ["Ge", 0.0, 0.75, 0.1422], ["Ge", 0.25, 0.5, 0.1422], ["Ge", 0.5, 0.25, 0.1422], ["Ge", 0.75, 0.0, 0.1422], ["Ge", 0.5, 0.75, 0.1422], ["Ge", 0.75, 0.5, 0.1422], ["Ge", 0.125, 0.125, 0.1067], ["Ge", 0.375, 0.375, 0.1067], ["Ge", 0.125, 0.625, 0.1067], ["Ge", 0.375, 0.875, 0.1067], ["Ge", 0.625, 0.125, 0.1067], ["Ge", 0.875, 0.375, 0.1067], ["Ge", 0.625, 0.625, 0.1067], ["Ge", 0.875, 0.875, 0.1067], ["Ge", 0.9996, 0.999, 0.07], ["Ge", 0.2487, 0.2561, 0.0706], ["Ge", 0.0003, 0.4982, 0.0714], ["Ge", 0.2471, 0.7592, 0.0706], ["Ge", 0.4971, 0.0008, 0.072], ["Ge", 0.7537, 0.2495, 0.0703], ["Ge", 0.4998, 0.496, 0.0715], ["Ge", 0.7561, 0.7492, 0.072], ["Ge", 0.1228, 0.3809, 0.0343], ["Ge", 0.381, 0.1345, 0.0374], ["Ge", 0.1256, 0.8838, 0.0319], ["Ge", 0.3747, 0.6274, 0.0396], ["Ge", 0.6256, 0.3726, 0.0352], ["Ge", 0.8784, 0.1246, 0.0339], ["Ge", 0.6289, 0.8761, 0.0399], ["Ge", 0.8848, 0.6283, 0.0364], ["Ge", 0.0232, 0.2317, 1.0], ["Ge", 0.2374, 0.041, 0.0008], ["Ge", 0.0309, 0.7258, 0.9998], ["Ge", 0.24, 0.5267, 0.0032], ["Ge", 0.5259, 0.224, 0.9993], ["Ge", 0.7286, 0.0122, 0.0036], ["Ge", 0.5223, 0.7323, 0.0075], ["Ge", 0.73, 0.5281, 0.0056], ["O", 0.6631, 0.0309, 0.5074], ["P", 0.6374, 0.1645, 0.5007], ["O", 0.9531, 0.7821, 0.9642], ["O", 0.905, 0.5009, 0.8007], ["O", 0.091, 0.2674, 0.6982], ["O", 0.9618, 0.4862, 0.4013], ["O", 0.6818, 0.4173, 0.5013], ["O", 0.8425, 0.8671, 0.7662], ["P", 0.7423, 0.3635, 0.5318], ["O", 0.363, 0.5889, 0.8301], ["O", 0.9269, 0.0469, 0.4605], ["O", 0.9875, 0.0872, 0.8538], ["O", 0.8109, 0.0453, 0.8253], ["O", 0.8625, 0.5661, 0.6156], ["O", 0.5068, 0.4446, 0.9353], ["O", 0.3099, 0.8389, 0.9257], ["O", 0.0559, 0.8936, 0.7419], ["O", 0.3822, 0.7256, 0.879], ["O", 0.8376, 0.4522, 0.4539], ["O", 0.4406, 0.8188, 0.9761], ["O", 0.0818, 0.4138, 0.5809], ["O", 0.8839, 0.7914, 0.6001], ["O", 0.9206, 0.9331, 0.9205], ["O", 0.9961, 0.3125, 0.4398], ["O", 0.8771, 0.2278, 0.6812], ["O", 0.7872, 0.4624, 0.9683], ["O", 0.2667, 0.6947, 0.3921], ["O", 0.06, 0.6667, 0.616], ["O", 0.2998, 0.357, 0.9217], ["P", 0.1188, 0.7738, 0.8634], ["P", 0.9569, 0.8375, 0.3987], ["P", 0.0453, 0.9799, 0.6812], ["O", 0.33, 0.0052, 0.9634], ["O", 0.1567, 0.2578, 0.6257], ["O", 0.005, 0.5018, 0.9609], ["O", 0.0453, 0.9398, 0.3987], ["P", 0.797, 0.5201, 0.8218], ["P", 0.8734, 0.7101, 0.8661], ["P", 0.9031, 0.3985, 0.425], ["O", 0.9424, 0.3353, 0.6187], ["O", 0.323, 0.6151, 0.9337], ["Hf", 0.0503, 0.5727, 0.7758], ["O", 0.6833, 0.508, 0.9037], ["O", 0.1132, 0.1593, 0.7523], ["O", 0.1728, 0.705, 0.8956], ["O", 0.4837, 0.5313, 0.8782], ["O", 0.3891, 0.505, 0.3888], ["O", 0.9495, 0.6109, 0.5635], ["O", 0.9995, 0.7204, 0.3893], ["O", 0.6879, 0.226, 0.532], ["O", 0.0804, 0.3632, 0.7787], ["O", 0.8128, 0.8779, 0.4925], ["P", 0.0035, 0.5532, 0.7085], ["P", 0.6779, 0.9137, 0.4851], ["O", 0.4918, 0.3628, 0.4674], ["O", 0.1503, 0.0536, 0.6983], ["P", 0.4011, 0.9033, 0.9489], ["O", 0.7951, 0.1308, 0.9103], ["O", 0.0084, 0.9645, 0.8005], ["O", 0.1531, 0.161, 0.9854], ["O", 0.7174, 0.9588, 0.4485], ["O", 0.2332, 0.6402, 0.6561], ["O", 0.6052, 0.5825, 0.3689], ["O", 0.8524, 0.6579, 0.8989], ["O", 0.1136, 0.5191, 0.7276], ["O", 0.1042, 0.4636, 0.6421], ["O", 0.5707, 0.1404, 0.9057], ["P", 0.5463, 0.0065, 0.8925], ["P", 0.6031, 0.6375, 0.4045], ["O", 0.6797, 0.4826, 0.8124], ["P", 0.3862, 0.3753, 0.9477], ["O", 0.9614, 0.1841, 0.797], ["O", 0.0031, 0.069, 0.6504], ["O", 0.4788, 0.6923, 0.4107], ["O", 0.6909, 0.2088, 0.4688], ["O", 0.7812, 0.9262, 0.9688], ["O", 0.6945, 0.7366, 0.4015], ["O", 0.6784, 0.268, 0.9482], ["O", 0.8063, 0.6495, 0.836], ["O", 0.4458, 0.9982, 0.8705], ["O", 0.013, 0.7395, 0.7857], ["P", 0.4759, 0.2041, 0.4064], ["P", 0.2379, 0.6247, 0.8155], ["Hf", 0.902, 0.4451, 0.5784], ["O", 0.9879, 0.9939, 0.9799], ["O", 0.8745, 0.4003, 0.9154], ["Hf", 0.6624, 0.3833, 0.4511], ["O", 0.9042, 0.8354, 0.4365], ["O", 0.1486, 0.1435, 0.4418], ["O", 0.3827, 0.8879, 0.3701], ["P", 0.8773, 0.0913, 0.6664], ["O", 0.583, 0.831, 0.4893], ["O", 0.9392, 0.4278, 0.6956], ["O", 0.7011, 0.303, 0.8857], ["P", 0.9603, 0.2994, 0.7029], ["O", 0.3822, 0.2645, 0.385], ["O", 0.8841, 0.3743, 0.345], ["O", 0.3006, 0.2649, 0.4902], ["O", 0.6266, 0.6326, 0.9906], ["O", 0.5557, 0.6667, 0.9257], ["O", 0.4426, 0.2607, 0.9625], ["O", 0.6292, 0.5476, 0.4311], ["O", 0.1013, 0.897, 0.8703], ["O", 0.0175, 0.6209, 0.6761], ["O", 0.8331, 0.4474, 0.8578], ["O", 0.5577, 0.7041, 0.8411], ["O", 0.9292, 0.2707, 0.7404], ["O", 0.7664, 0.0702, 0.6503], ["P", 0.084, 0.2224, 0.4201], ["P", 0.1784, 0.1716, 0.7161], ["O", 0.9216, 0.0181, 0.6992], ["O", 0.798, 0.3303, 0.4073], ["P", 0.0792, 0.3536, 0.6155], ["P", 0.3537, 0.6139, 0.4115], ["P", 0.9267, 0.671, 0.598], ["O", 0.7153, 0.4162, 0.5655], ["O", 0.3506, 0.4457, 0.98], ["P", 0.0277, 0.2501, 0.7694], ["O", 0.8509, 0.8832, 0.3767], ["O", 0.3188, 0.5836, 0.4452], ["P", 0.5515, 0.5475, 0.9129], ["P", 0.1192, 0.6003, 0.6451], ["O", 0.6048, 0.0932, 0.9889], ["O", 0.514, 0.0852, 0.3908], ["O", 0.2354, 0.6407, 0.7785], ["O", 0.5797, 0.2866, 0.4103], ["O", 0.2107, 0.7462, 0.8346], ["P", 0.9079, 0.4204, 0.9546], ["P", 0.4575, 0.6435, 0.8547], ["O", 0.9224, 0.6018, 0.7348], ["O", 0.1423, 0.5382, 0.824], ["P", 0.6876, 0.2054, 0.9163], ["O", 0.8503, 0.838, 0.8595], ["O", 0.5099, 0.9455, 0.9296], ["O", 0.1585, 0.3111, 0.3984], ["P", 0.7722, 0.4178, 0.8904], ["O", 0.9346, 0.2913, 0.9658], ["P", 0.2997, 0.7095, 0.9103], ["P", 0.4158, 0.2563, 0.4756], ["P", 0.9708, 0.8584, 0.768], ["O", 0.1919, 0.1009, 0.3657], ["O", 0.0769, 0.8622, 0.6718], ["P", 0.8576, 0.941, 0.4582], ["O", 0.2987, 0.2088, 0.7182], ["Hf", 0.8453, 0.9996, 0.8777], ["O", 0.011, 0.6929, 0.8561], ["O", 0.1598, 0.6494, 0.9871], ["O", 0.4239, 0.1732, 0.4419], ["O", 0.9909, 0.1685, 0.3948], ["O", 0.6668, 0.9578, 0.8853], ["O", 0.5012, 0.1738, 0.5004], ["P", 0.9413, 0.0614, 0.8185], ["O", 0.8754, 0.3555, 0.5306], ["P", 0.9159, 0.9148, 0.9579]]}, "structure_after_r2scan": {"lattice_angstrom": [[11.361, 0.0, 0.0], [0.0, 11.361, 0.0], [0.0, 0.0, 39.943]], "sites_fractional": [["Ge", 0.0397, 0.0259, 0.3609], ["Ge", 0.2305, 0.2387, 0.3614], ["Ge", 0.965, 0.4832, 0.3534], ["Ge", 0.2811, 0.7742, 0.3515], ["Ge", 0.4589, 0.0022, 0.3525], ["Ge", 0.7767, 0.2606, 0.3486], ["Ge", 0.4812, 0.4936, 0.3477], ["Ge", 0.7381, 0.7683, 0.3581], ["Ge", 0.1327, 0.3825, 0.3238], ["Ge", 0.3527, 0.1366, 0.3164], ["Ge", 0.1209, 0.8743, 0.3217], ["Ge", 0.3832, 0.6391, 0.3143], ["Ge", 0.6106, 0.3557, 0.319], ["Ge", 0.89, 0.1085, 0.3202], ["Ge", 0.6154, 0.8924, 0.3224], ["Ge", 0.8596, 0.6342, 0.3226], ["Ge", 0.0046, 0.2534, 0.2859], ["Ge", 0.2442, 0.9934, 0.2834], ["Ge", 0.9968, 0.7489, 0.2858], ["Ge", 0.2516, 0.5028, 0.2846], ["Ge", 0.4926, 0.2399, 0.2819], ["Ge", 0.7524, 0.0002, 0.2849], ["Ge", 0.511, 0.7616, 0.2825], ["Ge", 0.7421, 0.4975, 0.2862], ["Ge", 0.125, 0.125, 0.2489], ["Ge", 0.375, 0.375, 0.2489], ["Ge", 0.125, 0.625, 0.2489], ["Ge", 0.375, 0.875, 0.2489], ["Ge", 0.625, 0.125, 0.2489], ["Ge", 0.875, 0.375, 0.2489], ["Ge", 0.625, 0.625, 0.2489], ["Ge", 0.875, 0.875, 0.2489], ["Ge", 0.0, 0.0, 0.2133], ["Ge", 0.25, 0.25, 0.2133], ["Ge", 0.0, 0.5, 0.2133], ["Ge", 0.25, 0.75, 0.2133], ["Ge", 0.5, 0.0, 0.2133], ["Ge", 0.75, 0.25, 0.2133], ["Ge", 0.5, 0.5, 0.2133], ["Ge", 0.75, 0.75, 0.2133], ["Ge", 0.125, 0.375, 0.1778], ["Ge", 0.375, 0.125, 0.1778], ["Ge", 0.125, 0.875, 0.1778], ["Ge", 0.375, 0.625, 0.1778], ["Ge", 0.625, 0.375, 0.1778], ["Ge", 0.875, 0.125, 0.1778], ["Ge", 0.625, 0.875, 0.1778], ["Ge", 0.875, 0.625, 0.1778], ["Ge", 0.0, 0.25, 0.1422], ["Ge", 0.25, 0.0, 0.1422], ["Ge", 0.0, 0.75, 0.1422], ["Ge", 0.25, 0.5, 0.1422], ["Ge", 0.5, 0.25, 0.1422], ["Ge", 0.75, 0.0, 0.1422], ["Ge", 0.5, 0.75, 0.1422], ["Ge", 0.75, 0.5, 0.1422], ["Ge", 0.125, 0.125, 0.1067], ["Ge", 0.375, 0.375, 0.1067], ["Ge", 0.125, 0.625, 0.1067], ["Ge", 0.375, 0.875, 0.1067], ["Ge", 0.625, 0.125, 0.1067], ["Ge", 0.875, 0.375, 0.1067], ["Ge", 0.625, 0.625, 0.1067], ["Ge", 0.875, 0.875, 0.1067], ["Ge", 0.9975, 0.9992, 0.0702], ["Ge", 0.2479, 0.2565, 0.0705], ["Ge", 0.9985, 0.5, 0.071], ["Ge", 0.2471, 0.7581, 0.0707], ["Ge", 0.4964, 0.0009, 0.0717], ["Ge", 0.7525, 0.2504, 0.0703], ["Ge", 0.4989, 0.4961, 0.0712], ["Ge", 0.7543, 0.7501, 0.0716], ["Ge", 0.1208, 0.3811, 0.0336], ["Ge", 0.3774, 0.1323, 0.0365], ["Ge", 0.1224, 0.8816, 0.0324], ["Ge", 0.372, 0.6255, 0.0384], ["Ge", 0.6238, 0.3726, 0.0343], ["Ge", 0.8744, 0.1229, 0.0338], ["Ge", 0.6254, 0.8747, 0.0383], ["Ge", 0.8811, 0.6287, 0.0351], ["Ge", 0.0188, 0.2305, 0.0004], ["Ge", 0.2297, 0.0384, 0.0014], ["Ge", 0.0257, 0.7295, 0.9986], ["Ge", 0.2347, 0.5282, 0.0016], ["Ge", 0.5224, 0.2238, 0.9991], ["Ge", 0.7249, 0.0125, 0.0023], ["Ge", 0.5189, 0.7289, 0.0059], ["Ge", 0.7262, 0.5281, 0.0042], ["O", 0.6491, 0.0231, 0.5122], ["P", 0.6055, 0.1505, 0.5045], ["O", 0.9462, 0.7839, 0.9627], ["O", 0.8738, 0.4784, 0.7963], ["O", 0.0662, 0.2218, 0.6974], ["O", 0.9202, 0.4607, 0.397], ["O", 0.6516, 0.4151, 0.5062], ["O", 0.8137, 0.8232, 0.76], ["P", 0.7075, 0.3513, 0.5362], ["O", 0.314, 0.5476, 0.8372], ["O", 0.8711, 0.0606, 0.4449], ["O", 0.9572, 0.0361, 0.8501], ["O", 0.7781, 0.9951, 0.8226], ["O", 0.8502, 0.542, 0.6168], ["O", 0.5083, 0.4466, 0.9331], ["O", 0.3009, 0.8327, 0.9223], ["O", 0.0228, 0.8789, 0.736], ["O", 0.3704, 0.717, 0.8747], ["O", 0.7862, 0.3987, 0.4439], ["O", 0.4283, 0.8064, 0.9735], ["O", 0.0601, 0.3817, 0.5775], ["O", 0.8763, 0.7659, 0.6006], ["O", 0.9139, 0.9318, 0.9178], ["O", 0.9668, 0.2865, 0.4335], ["O", 0.8526, 0.1826, 0.6791], ["O", 0.7825, 0.4605, 0.9667], ["O", 0.2515, 0.6813, 0.3879], ["O", 0.0514, 0.6323, 0.6146], ["O", 0.3071, 0.3529, 0.9182], ["P", 0.1265, 0.7884, 0.8564], ["P", 0.9393, 0.8262, 0.3997], ["P", 0.0125, 0.9214, 0.6934], ["O", 0.3103, 0.9919, 0.9629], ["O", 0.1381, 0.2195, 0.6197], ["O", 0.0021, 0.4935, 0.9592], ["O", 0.0359, 0.919, 0.3964], ["P", 0.7836, 0.5074, 0.8224], ["P", 0.8798, 0.6938, 0.8667], ["P", 0.8658, 0.3568, 0.4164], ["O", 0.9278, 0.3099, 0.6186], ["O", 0.3028, 0.6078, 0.9282], ["Hf", 0.0242, 0.5345, 0.7722], ["O", 0.6829, 0.5133, 0.9002], ["O", 0.0839, 0.1244, 0.753], ["O", 0.1599, 0.7115, 0.8895], ["O", 0.4797, 0.5252, 0.8751], ["O", 0.3683, 0.4897, 0.3805], ["O", 0.9294, 0.5844, 0.5634], ["O", 0.9677, 0.7036, 0.3916], ["O", 0.638, 0.222, 0.5361], ["O", 0.0406, 0.3253, 0.7805], ["O", 0.8283, 0.9086, 0.4944], ["P", 0.9826, 0.5053, 0.7053], ["P", 0.6856, 0.9011, 0.4949], ["O", 0.4492, 0.3354, 0.4737], ["O", 0.1256, 0.0099, 0.7008], ["P", 0.3854, 0.8948, 0.948], ["O", 0.7764, 0.119, 0.9061], ["O", 0.9752, 0.9237, 0.795], ["O", 0.1495, 0.1606, 0.9858], ["O", 0.6879, 0.9272, 0.4549], ["O", 0.2195, 0.6078, 0.6566], ["O", 0.6059, 0.5404, 0.374], ["O", 0.9051, 0.6134, 0.8941], ["O", 0.0896, 0.4683, 0.7258], ["O", 0.1046, 0.4278, 0.638], ["O", 0.5546, 0.1432, 0.9074], ["P", 0.5159, 0.0151, 0.8931], ["P", 0.5892, 0.6198, 0.4053], ["O", 0.6594, 0.4851, 0.8179], ["P", 0.3859, 0.3769, 0.9457], ["O", 0.9216, 0.1399, 0.7944], ["O", 0.9814, 0.0128, 0.655], ["O", 0.4618, 0.6724, 0.4034], ["O", 0.6567, 0.2037, 0.4734], ["O", 0.7758, 0.9312, 0.9661], ["O", 0.6763, 0.7215, 0.3998], ["O", 0.6809, 0.2567, 0.9489], ["O", 0.8178, 0.6357, 0.8352], ["O", 0.409, 0.0195, 0.8737], ["O", 0.0013, 0.7105, 0.7757], ["P", 0.4613, 0.1944, 0.4083], ["P", 0.2011, 0.5896, 0.8166], ["Hf", 0.8824, 0.4208, 0.5795], ["O", 0.9843, 0.9966, 0.9766], ["O", 0.866, 0.3884, 0.915], ["Hf", 0.6134, 0.382, 0.4583], ["O", 0.8879, 0.8356, 0.4374], ["O", 0.1219, 0.12, 0.4386], ["O", 0.3787, 0.8813, 0.3688], ["P", 0.8558, 0.0386, 0.6663], ["O", 0.623, 0.7999, 0.5071], ["O", 0.9173, 0.3836, 0.6918], ["O", 0.6861, 0.3018, 0.8869], ["P", 0.9348, 0.2544, 0.7004], ["O", 0.3675, 0.251, 0.3862], ["O", 0.8726, 0.3734, 0.3347], ["O", 0.2632, 0.2152, 0.4899], ["O", 0.6212, 0.6294, 0.9876], ["O", 0.5472, 0.6687, 0.9211], ["O", 0.442, 0.2652, 0.9621], ["O", 0.602, 0.5507, 0.4371], ["O", 0.1536, 0.9113, 0.8602], ["O", 0.0025, 0.5729, 0.6733], ["O", 0.8267, 0.4284, 0.8561], ["O", 0.5011, 0.6757, 0.8254], ["O", 0.9012, 0.2337, 0.7385], ["O", 0.7466, 0.0204, 0.6489], ["P", 0.0625, 0.1997, 0.4161], ["P", 0.1535, 0.129, 0.7168], ["O", 0.8817, 0.9783, 0.7026], ["O", 0.7895, 0.2784, 0.3934], ["P", 0.0641, 0.3202, 0.6122], ["P", 0.3377, 0.5944, 0.4054], ["P", 0.9154, 0.6447, 0.5985], ["O", 0.6893, 0.4055, 0.5699], ["O", 0.3453, 0.4516, 0.9764], ["P", 0.9939, 0.2124, 0.7685], ["O", 0.8343, 0.8755, 0.3773], ["O", 0.3075, 0.5561, 0.4388], ["P", 0.5471, 0.548, 0.9095], ["P", 0.1092, 0.564, 0.6437], ["O", 0.5971, 0.0903, 0.9887], ["O", 0.5102, 0.0823, 0.3907], ["O", 0.2115, 0.5772, 0.7794], ["O", 0.5562, 0.2852, 0.4151], ["O", 0.1973, 0.7258, 0.8272], ["P", 0.9028, 0.4139, 0.9541], ["P", 0.4261, 0.6214, 0.8498], ["O", 0.9012, 0.5595, 0.7306], ["O", 0.0886, 0.53, 0.8266], ["P", 0.6772, 0.1999, 0.9162], ["O", 0.8022, 0.7997, 0.8725], ["O", 0.4924, 0.9463, 0.9294], ["O", 0.1414, 0.2919, 0.3969], ["P", 0.7664, 0.4121, 0.8898], ["O", 0.9272, 0.2855, 0.966], ["P", 0.2854, 0.7062, 0.9058], ["P", 0.382, 0.2198, 0.4779], ["P", 0.9409, 0.8253, 0.7629], ["O", 0.1854, 0.0867, 0.3609], ["O", 0.0383, 0.8097, 0.6776], ["P", 0.8312, 0.946, 0.4553], ["O", 0.2729, 0.1685, 0.7194], ["Hf", 0.809, 0.9746, 0.8769], ["O", 0.9971, 0.7484, 0.8499], ["O", 0.1529, 0.6499, 0.9854], ["O", 0.4056, 0.1507, 0.4421], ["O", 0.9832, 0.146, 0.3875], ["O", 0.629, 0.9595, 0.8812], ["O", 0.4694, 0.1385, 0.5018], ["P", 0.9068, 0.0167, 0.815], ["O", 0.8379, 0.3295, 0.5322], ["P", 0.9107, 0.9168, 0.9557]]}, "definitions": "The barrier for holes is the channel's valence edge less the insulator's, and that for electrons is the insulator's conduction edge less the channel's. By our own rule, the glass's valence edge passes over one filled level for every 20 anions, which in oxides usually puts it 0.2 to 0.7 eV under the highest, and with nitrogen can put it further. Its conduction edge passes over up to as many empty levels that are spread over fewer than ten atoms.", "notes_on_the_results": {"why_null": "Most of this design's stacks have no gap, so charge can cross their interfaces and pin the line-up. The mean barriers are left null, as are those of each stack with no gap."}, "run_times": ["r²SCAN and HSE06 on the channel's crystal in our DFT code (8 atoms): 44 s on 16 vCPUs (Intel Xeon).", "melt, quench and vibrations of the glass with PET-MAD, 6 runs (107 atoms): 2,508 to 2,619 s each on 4 vCPUs (AMD EPYC).", "r²SCAN relaxation of the glass in our DFT code, 6 runs (107 atoms): 429 to 899 s each on 16 vCPUs (AMD EPYC, Intel Xeon).", "levels of the glass in our DFT code, once with HSE06 and twice with dielectric-dependent PBE0, 6 runs (107 atoms): 278 to 500 s each on 16 vCPUs (AMD EPYC, Intel Xeon).", "melt and quench of the insulator on the channel with PET-MAD, 10 runs (242 atoms): 1,237 to 1,481 s each on 16 vCPUs (AMD EPYC).", "r²SCAN relaxation of the stack in our DFT code, 10 runs (242 atoms): 450 to 1,274 s each on 16 vCPUs (AMD EPYC, Intel Xeon)."]}